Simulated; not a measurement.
{"material": "amorphous Sb₈Se₉₂", "family": "infrared chalcogenide glasses", "design": {"base": "Se", "second": "Sb", "second_percent": 8, "third": null, "third_percent": 0, "fourth": null, "fourth_percent": 0}, "nominal_atomic_percent": {"Sb": 8.0, "Se": 92.0}, "method": "One cell of this glass. A learned potential (a NEP) made a melt of about 100 atoms at 1400 K. The DFT code then cooled it on r²SCAN+rVV10's own forces, from 1200 to 300 K at 14 K/ps under 0.3 GPa, at Γ, with large-core PAW datasets, a cutoff of 300 eV, a smearing of 0.15 eV, steps of 10 fs and a loose convergence of the electrons. It then relaxed the atoms and the volume at 0 K, with its usual datasets. One cell's values scatter about the glass's. The load was chosen to bring six trial glasses near their measured densities when a learned potential cooled them. So fast a quench leaves more disorder than a real glass has, and the composition may really crystallise or unmix. The DFT code calculated the cells in r²SCAN+rVV10 at Γ, without spin. A cell counts as relaxed if no force is over 0.15 eV/Å. A learned potential proposes how the ions follow a strain or a field, and directions in which it slides are pinned. That can leave one cell's modulus a fifth too high. The moduli are Voigt's averages, an upper bound. Neighbours are counted within 0.4 Å of the sum of their covalent radii but not across four-membered rings, and their means are over the atoms. The mean bond length averages each kind of bond's median. The formation energy is from the elements' crystals, in the same build and at the same cutoff but on their own k-meshes, with no correction. The electrons' responses are plain r²SCAN's. ε∞ and the Born charges are by perturbation theory, on a shifted 2×2×2 mesh. The spectrum is the DFT code's, of independent electrons on a 2×2×2 mesh, with the empty bands raised by HSE06's shift. Tauc's line is fitted where α is 100,000 to 400,000 per cm. The index is at 1550 nm, from that spectrum alone. The index leaves out the defects' absorption, below the Tauc gap or under 0.25 eV in r²SCAN. From that cut up to the foot of the range of Tauc's fit, or to 0.2 eV above the cut if that is higher, ε₂ is capped by a curve of Tauc's form, (1 − cut/E)², which is scaled to meet the spectrum there, so that ε₂ falls to zero with no step. That shape is a choice. The cut, and the share of ε₂ that the cap keeps, are the whole glass's. A nearly gapless cell's index can be a fifth from the others'. In plain r²SCAN this cell's gap is 1.40 eV at Γ, but 1.25 eV on the spectrum's mesh, so a gap at Γ overstates its band gap.", "check_against_measurements": "None of these values has been checked against measurements.", "atoms_in_the_cell": {"Sb": 8, "Se": 92}, "density_g_per_cm3": 4.359, "youngs_modulus_gpa": null, "mean_coordination": 2.1, "mean_bond_length_angstrom": 2.41, "formation_energy_ev_per_atom": 0.03, "static_dielectric_constant": 9.182, "refractive_index": 2.648, "tauc_gap_ev": null, "bulk_modulus_gpa": null, "shear_modulus_gpa": null, "electronic_dielectric_constant": 7.313, "hse06_gap_between_levels_at_gamma_ev": 1.968, "failures": [], "structure_relaxed_by_dft": {"cubic_cell_side_angstrom": 14.641, "positions_angstrom": {"Sb": [[8.104, 6.359, 12.823], [1.406, 3.745, 9.74], [14.09, 7.359, 2.273], [0.152, 9.701, 11.157], [0.293, 6.618, 7.444], [11.519, 5.105, 12.024], [5.315, 8.586, 10.659], [0.444, 0.107, 8.0]], "Se": [[9.946, 0.359, 11.351], [11.542, 13.027, 8.553], [9.584, 13.611, 0.245], [12.725, 8.6, 5.561], [1.887, 9.547, 9.123], [4.827, 12.124, 4.85], [10.287, 7.401, 11.934], [10.98, 0.545, 9.279], [10.414, 13.144, 2.368], [6.728, 5.488, 5.858], [1.179, 4.211, 7.215], [7.088, 0.898, 8.941], [4.369, 12.838, 0.322], [6.739, 9.955, 0.614], [7.779, 14.233, 10.72], [12.199, 2.944, 3.524], [5.118, 2.548, 6.22], [9.756, 9.55, 3.796], [12.637, 7.414, 0.064], [12.029, 10.134, 3.938], [6.42, 9.05, 2.752], [3.438, 2.146, 9.391], [11.272, 8.649, 9.064], [14.025, 4.429, 4.09], [13.099, 1.571, 13.06], [13.775, 12.807, 9.236], [6.273, 3.224, 14.551], [13.666, 6.338, 10.516], [1.999, 1.413, 4.59], [3.62, 12.395, 6.805], [1.251, 5.883, 1.195], [7.314, 9.75, 11.843], [8.256, 10.878, 9.985], [8.194, 5.805, 2.838], [9.023, 9.215, 8.519], [4.819, 3.663, 8.258], [9.547, 5.95, 0.902], [2.045, 10.552, 2.893], [12.702, 13.609, 5.282], [12.929, 10.785, 14.201], [2.404, 7.295, 8.778], [8.264, 12.744, 3.349], [5.432, 4.706, 11.735], [5.34, 11.968, 8.45], [8.032, 2.239, 4.47], [3.122, 0.067, 2.983], [11.762, 5.567, 6.763], [8.943, 3.979, 12.53], [4.133, 14.077, 11.443], [0.43, 7.326, 12.151], [1.171, 7.355, 5.049], [12.52, 3.98, 8.352], [9.23, 0.77, 5.915], [9.431, 11.59, 13.726], [10.122, 4.259, 5.683], [13.179, 0.958, 6.46], [3.479, 3.234, 4.675], [8.334, 4.47, 7.232], [5.187, 14.284, 3.957], [12.827, 1.072, 0.674], [2.9, 1.855, 0.347], [3.926, 11.979, 10.317], [14.116, 12.752, 0.142], [11.436, 11.445, 12.517], [6.649, 6.234, 10.335], [0.731, 11.474, 4.558], [1.85, 11.026, 12.669], [10.616, 8.092, 1.037], [5.63, 13.732, 13.199], [7.061, 1.236, 0.875], [6.128, 6.758, 2.294], [4.178, 7.862, 12.888], [5.82, 8.692, 7.148], [8.808, 1.966, 2.272], [4.548, 10.52, 14.609], [14.294, 13.416, 3.577], [0.709, 13.065, 12.805], [12.659, 9.836, 7.602], [7.583, 14.189, 7.03], [11.851, 3.191, 1.26], [10.701, 3.921, 9.869], [7.49, 7.715, 5.815], [2.088, 2.309, 12.837], [4.244, 3.658, 1.022], [8.841, 11.299, 5.084], [0.682, 9.47, 1.291], [3.379, 5.854, 11.97], [0.989, 3.862, 2.511], [3.442, 6.838, 4.934], [14.5, 1.671, 9.978], [4.145, 9.018, 5.565], [0.004, 3.354, 13.136]]}}, "notes_on_the_results": {"why_null": "Values of tauc_gap_ev that aren't known to be sound are left out. Values of youngs_modulus_gpa, bulk_modulus_gpa and shear_modulus_gpa that aren't known to be sound are left out."}, "run_times": ["melt and quench on a learned NEP in LAMMPS, and an anneal on PET-MAD-S 1.6, of which only 4 hot melts are used here, 6 runs (100 atoms): 858 to 1,110 s each on 4 vCPUs (AMD EPYC).", "r²SCAN+rVV10 dynamics in the DFT code, for one of a quench's four stages, 16 runs (100 atoms): 182 to 247 s each on one H100.", "r²SCAN+rVV10 relaxation, 4 runs (100 atoms): 149 to 364 s each on 8 vCPUs (AMD EPYC, Intel Xeon).", "r²SCAN optical spectrum and HSE06 levels in the DFT code, 4 runs (100 atoms): 214 to 378 s each on 16 vCPUs (AMD EPYC, Intel Xeon).", "r²SCAN+rVV10 elastic constants in the DFT code, with the ions' moves proposed by the learned potential PET-MAD-S 1.6, 4 runs (100 atoms): 185 to 394 s each on 16 vCPUs (AMD EPYC, Intel Xeon).", "r²SCAN response to a field in the DFT code, 4 runs (100 atoms): 20 to 34 s each on one H100.", "r²SCAN+rVV10 force constants in the DFT code, along moves proposed by the learned potential PET-MAD-S 1.6, 4 runs (100 atoms): 121 to 253 s each on 16 vCPUs (AMD EPYC, Intel Xeon)."]}